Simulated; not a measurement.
{"formula": "CuNbSe2", "space_group": "P2_1/m", "property": "relaxed structure and formation energy", "method": {"name": "r²SCAN", "program": "dft", "known_error": "On compounds other than oxides and halides in our tests, it missed measured formation enthalpies by 0.06 eV per atom and volumes by 1.6% on average. Its competing phases and elements may have used any of our builds. Put on one zero, their energies agreed within 0.13 meV per atom in nine of ten, but about one magnetic run in fifty ended in another state."}, "notes": ["A learned potential took the relaxation's first steps, and DFT finished it. No distortion of lower symmetry was looked for, except any that an order of spins or orbitals brings, so the crystal may be unstable against one.", "The hull is built from a list of measured and predicted phases of these elements, in the same method. Most of those were relaxed by a learned potential and then loosely by DFT, which in a few left the potential's cell as it was.", "In our tests the cohesive energies of 22 transition metals missed by 0.4 eV per atom on average, and a compound carries its elements' errors in proportion.", "The states at the Fermi level are averaged over about 0.1 eV.", "A label such as Se1 counts that element's sites, in the structure's order.", "The formation energy is relative to fcc Cu, bcc Nb and trigonal Se.", "r²SCAN puts Cu's and Ag's filled d levels too high, so such a compound's gap is typically 0.6 to 1.1 eV too narrow, and can close."], "values": {"formation_energy_eV_per_atom": -0.704, "energy_above_hull_meV_per_atom": 64, "cohesive_energy_eV_per_atom": 4.55, "band_gap_eV": 0.0, "states_at_fermi_level_per_eV_per_atom": 0.3, "unenhanced_sommerfeld_coefficient_mJ_per_K2_per_mol_of_atoms": 0.7, "density_g_per_cm3": 6.9, "volume_Å3_per_atom": 18.92, "magnetic_order": "none", "dimensions_of_bonding": 3, "is_polar": false, "nearest_neighbours_Å": {"Cu–Se": 2.41, "Nb–Se": 2.59}, "neighbours": {"Cu": "4 Se (1 at 2.41, 1 at 2.46 and 2 at 2.51 Å), 2 Cu at 2.46 Å and 1 Nb at 2.81 Å [CuSe₄ tetrahedron, angles 92 to 121°]", "Nb": "6 Se at 2.59 to 2.86 Å, 1 Cu at 2.81 Å and 2 Nb at 2.95 Å [NbSe₆ octahedron, uneven bonds, angles 76 to 111°]", "Se1": "1 Cu at 2.41 Å and 3 Nb (2 at 2.59 and 1 at 2.61 Å)", "Se2": "3 Cu (1 at 2.46 and 2 at 2.51 Å) and 3 Nb (2 at 2.75 and 1 at 2.86 Å)"}, "lowest_mixture_of_other_formulas": [{"formula": "Nb5Se8", "space_group": "P6_3/mmc", "share_of_atoms": 0.542, "formation_energy_eV_per_atom": -1.043, "structure_is_by_analogy": true}, {"formula": "Cu3NbSe4", "space_group": "P-43m", "share_of_atoms": 0.333, "formation_energy_eV_per_atom": -0.609, "structure_is_from": "the Materials Project"}, {"formula": "Cu", "share_of_atoms": 0.125}], "energy_above_that_mixture_meV_per_atom": 64}, "structure": {"cell": {"a": 6.372, "b": 3.612, "c": 6.865, "beta": 106.72}, "sites": [["Cu", "2e", 0.1241, 0.25, 0.0835], ["Nb", "2e", 0.319, 0.25, 0.5069], ["Se", "2e", 0.5165, 0.25, 0.2224], ["Se", "2e", 0.9847, 0.25, 0.7101]], "relaxed_in": "r²SCAN", "before_relaxation": {"source": "a calculated one from the Alexandria database", "space_group": "P2_1/m", "cell": {"a": 6.424, "b": 3.601, "c": 6.923, "beta": 106.33}, "sites": [["Cu", "2e", 0.1279, 0.25, 0.0827], ["Nb", "2e", 0.3177, 0.25, 0.5053], ["Se", "2e", 0.5185, 0.25, 0.2223], ["Se", "2e", 0.9867, 0.25, 0.7084]]}}, "notes_on_the_results": {"notes": ["Through its 4 Se, Cu shares a face with 1 Nb, edges with 2 Cu, and corners with 2 Cu (Cu–Se–Cu 92°) and 9 Nb. Through its 6 Se, Nb shares a face with 1 Cu, edges with 6 Nb, and corners with 9 Cu.", "Another structure of this formula, one from the Materials Project in space group P6_3mc, lies 1 meV per atom above the crystal, which counts as a tie, and has nearly the same volume.", "No lower state came from starting with parallel or opposed spins.", "It has no gap, as the valence and conduction bands overlap, by at least 0.60 eV."]}, "run_times": {"relaxation_and_ground_state": ["The learned potential PET-MAD, first guess at the structure, which DFT may not use (8 atoms): 12 s on 4 vCPUs (AMD EPYC).", "r²SCAN single point, 9 runs (8 atoms): from 14 s (210 k-points, light settings) to 42 s (210 k-points, spin-polarised, light settings) on 4 vCPUs (Intel Xeon), summing to 3.4 min.", "r²SCAN single point, 5 runs: from 10 s (8 atoms, 560 k-points) to 27 s (16 atoms, 120 k-points, spin-polarised, light settings) on 16 vCPUs (Intel Xeon), summing to 1.7 min.", "r²SCAN relaxation (8 atoms, 240 k-points, 7 steps): 11 s on 16 vCPUs (Intel Xeon).", "r²SCAN single point with band energies, 2 runs (8 atoms, 300 k-points): 18 s (bands at 426 k-points) and 26 s (bands at 1,362 k-points) on 16 vCPUs (Intel Xeon).", "r²SCAN single point with band energies, 2 runs (8 atoms, 300 k-points): 22 s (bands at 23 k-points) and 22 s (bands at 15 k-points) on 4 vCPUs (Intel Xeon).", "Together these used 59 vCPU-minutes."]}}